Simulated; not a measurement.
{"formula": "SiS2", "space_group": "Ibam", "property": "band gap's change with temperature", "method": {"name": "the non-adiabatic theory of Allen, Heine and Cardona, with r²SCAN's electrons and harmonic phonons from displaced atoms in a supercell", "program": "VASP 6.6.1, with our DFT code for the Born charges, the electronic permittivity and the expansion's effect on the gap; UPET 0.3.1 for the learned potentials; phonopy 4.13.0 to test the phonons; and our own scripts for the force constants, the longest polar waves, Fröhlich's estimate and the expansion", "known_error": "In our tests on tetrahedral group IV, III–V and II–VI semiconductors, 12 slopes near 300 K were typically 12% off measurement, mostly too gentle, and 15 zero-point shifts 40% off (most against the values in Miglio et al., arXiv:2011.12765), mostly too large in size, but other crystals may err far more: in LiH the method missed nearly all of the gap's measured fall from 0 to 300 K."}, "notes": ["The thermal expansion is by the quasi-harmonic approximation to first order, in the learned potential PET-MAD, on a structure that the potential relaxed and DFT didn't. Its strains are put on the cell that is given, and DFT gives their effect on the gap.", "That expansion may be far off, as the learned potential that gives it has no dispersion, which layers, chains and molecules need.", "The phonons were calculated in one supercell, of 96 atoms and with one wave vector for its electrons, and interpolated to a mesh of 20×20×20, with a correction for longer polar waves.", "Each shift, and each change of the cell, is from the static crystal, whose atoms are at rest. A band edge's shift is positive upward in energy. The edges' wave vectors are the ground state's, and a real or warm crystal may order its valleys otherwise. Excitons, spin–orbit coupling and the phonons' anharmonicity are left out.", "The vibrations are calculated without rVV10, in the cell that was relaxed with it.", "Fröhlich's binding, αħω, is what the field of the polar phonons alone would give a carrier at its band edge, and is only for comparison. Its mass is the square of the mean of √m over directions and over the edge's bands, a polar phonon's energy from the edge.", "A band edge's k is in the reciprocal vectors of the cell that is given.", "The remaining notes are on the crystal's structure and ground state.", "The crystal lies 7 meV per atom above another structure of this formula, one from the Materials Project in space group P2_1/c, whose strongest bonds, judged by their lengths, form layers.", "A real form can lie above another if it is made at high pressure or temperature. DFT can also misrank two forms, as r²SCAN puts rutile above anatase, and hcp Co above bcc.", "The gap in r²SCAN+rVV10 is typically 20 to 30% too narrow, by our tests."], "caution": "Some of these results are doubtful; see the notes after them.", "structure": {"cell": {"a": 5.538, "b": 9.543, "c": 5.524}, "sites": [["Si", "4a", 0, 0, 0.25], ["S", "8j", 0.2109, 0.1184, 0]], "relaxed_in": "r²SCAN+rVV10", "starting_structure": "a measured one from the Crystallography Open Database"}, "values": {"slope_at_300_K_meV_per_K": null, "zero_point_shift_meV": null, "shift_at_300_K_meV": null}, "ground_state": {"method": "r²SCAN+rVV10", "program": "our DFT code", "energy_above_hull_meV_per_atom": 7, "band_gap_eV": 3.09, "magnetic_order": "none"}, "notes_on_the_results": {"notes": ["No value is given.", "In r²SCAN a phonon branch is imaginary or nearly so between the wave vectors that were calculated.", "Either the crystal is close to a distortion or the interpolation fails, and harmonic averages can't be trusted.", "The run's numbers follow all the same, and may be far off.", "At a fixed lattice, zero-point motion moves the valence edge (at a point near k = (0.55, 0, 0)) by +82 meV and the conduction edge (at a point near k = (0, 1, 0.17)) by −87, and so the gap by −169.", "At 300 K these are +97, −128 and −225 meV.", "For comparison, the long-range field of polar phonons alone would bind a hole by 62 meV (α = 0.92, with ⟨√m⟩² = 1.9 electron masses), and an electron by 47 meV (α = 0.7, with ⟨√m⟩² = 0.92 electron masses).", "That is Fröhlich's αħω, with ε∞ = 3.9, ε₀ = 5.1 and a mean polar phonon of 68 meV.", "The phonons' mean energy is 38 meV.", "The atoms' root mean square displacements along one axis at 0 and 300 K are, in pm: Si 5.5 and 14.5; S 6.2 and 16.2.", "The crystal distorts, or has imaginary modes at rest or under a slight strain, in the learned potential PET-OMAD, which relaxes the structure in place of DFT.", "The expansion changes the volume by +0.52% at 0 K and +1.88% at 300 K, by which temperature it has changed a by +0.53%, b by +1.18% and c by +0.16%.", "That would move the gap by +10 meV at 0 K and +32 meV at 300 K, with a slope of +0.096 meV/K.", "At a fixed lattice, the gap changes by −0.354 meV/K near 300 K.", "With that expansion, which is itself unsure, the gap's shifts at 0 and 300 K would be −159 and −193 meV, with a slope of −0.259 meV/K.", "None of these shifts is settled.", "Halving that mesh moves the shifts at 0 and 300 K by 1 and 6 meV, and the slope by 0.02 meV/K.", "Some phonons come out imaginary or next to zero from the interpolation, and the imaginary ones are left out.", "In VASP's runs for the vibrations, the gap between the wave vectors of the ground state's edges is 3.16 eV before any shift.", "The modes that slide, turn and bend the chains are therefore rough, and so is the slope, which they feed."]}, "run_times": {"this_property": ["Our DFT code, r²SCAN single point (6 atoms, 72 k-points): 2 s on 4 vCPUs (AMD EPYC).", "Our DFT code, r²SCAN DFPT permittivity and Born charges with their ground state (6 atoms, 72 k-points, 288-point k-mesh for the field's response in a reduced basis): 71 s on 4 vCPUs (AMD EPYC).", "The learned potential PET-OMAD, relaxation, and quasi-harmonic phonons in supercells (6-atom unit cell): 1.7 min on 4 vCPUs (AMD EPYC).", "The learned potential PET-MAD, relaxation, and quasi-harmonic phonons in supercells (6-atom unit cell): 3.1 min on 4 vCPUs (AMD EPYC).", "Our DFT code, r²SCAN+rVV10 single point, 4 runs (6 atoms, 245 k-points): 7 s each on 4 vCPUs (AMD EPYC), summing to 28 s.", "Our DFT code, r²SCAN+rVV10 single point with band energies, 5 runs (6 atoms, 72 k-points): from 5 s (bands at 34 k-points) to 7 s (bands at 1 k-point) on 4 vCPUs, summing to 30 s."]}}